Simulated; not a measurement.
{"formula": "ZrSe2", "space_group": "P-6m2", "property": "Bader charges", "method": {"name": "r²SCAN+rVV10, with Bader's analysis of the density", "program": "our DFT code", "known_error": "In our tests on over 100 crystals, our DFT code's and VASP's mean charges of an element differed by 0.01 e in the median, and by about 0.3 e at most, in perchlorates, where our DFT code's match a calculation with all the electrons."}, "notes": ["Sites are numbered by element in the order of the structure's list, and are given only where an element's atoms differ by 0.05 e or more.", "A Bader charge is not an oxidation state: in a salt it's usually smaller, and in an alloy it also counts how the atoms share the space.", "Our own script averages the atoms' charges, and gives any maximum of the density on a bond between two like atoms of a non-metal or metalloid to those atoms."], "caution": "The crystal's structure or ground state is in some doubt; see the notes after the results.", "structure": {"cell": {"a": 3.738, "c": 25.661}, "sites": [["Zr", "1a", 0, 0, 0], ["Zr", "1d", "1/3", "2/3", 0.5], ["Zr", "2i", "2/3", "1/3", 0.2518], ["Se", "2g", 0, 0, 0.1898], ["Se", "2g", 0, 0, 0.4352], ["Se", "2h", "1/3", "2/3", 0.3138], ["Se", "2i", "2/3", "1/3", 0.0648]], "relaxed_in": "r²SCAN+rVV10", "starting_structure": "a calculated one from the Open Quantum Materials Database"}, "values": {"mean_charges_e": {"Zr": 1.98, "Se": -0.99}, "charges_of_unlike_sites_e": {"Zr1": 1.95, "Zr2": 1.94, "Zr3": 2.02}, "mean_basin_volumes_Å3": {"Zr": 13.6, "Se": 32.0}}, "ground_state": {"method": "r²SCAN+rVV10", "program": "our DFT code", "energy_above_hull_meV_per_atom": 92, "magnetic_order": "none"}, "notes_on_the_results": {"notes": ["The remaining notes are on the crystal's structure and ground state.", "The crystal's relaxation began in space group Amm2 with 12 atoms in the primitive cell, and ended within 0.03 Å of the higher symmetry of space group P-6m2.", "The crystal lies 92 meV per atom above another structure of this formula, one from the Materials Project in space group P-3m1.", "In r²SCAN+rVV10, a gap as narrow as this crystal's is often half the real one, or less."]}, "run_times": {"this_property": ["Our DFT code, r²SCAN+rVV10 single point with Bader charges (12 atoms, 120 k-points): 62 s on 4 vCPUs (AMD EPYC)."]}}